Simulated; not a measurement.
{"formula": "Ru2ZrAl", "space_group": "P4/mmm", "property": "plasma frequency and Fermi velocity", "method": {"name": "r²SCAN", "program": "The DFT code and BoltzTraP2 26.3.1", "known_error": "In our tests on 28 metals, its plasma frequencies missed the measured ones by 13% in the median and were mostly too high, most of all in the magnets Fe and FeSn, at 1.7 and 2.6 times the measured."}, "notes": ["BoltzTraP2 interpolated the bands from 288 irreducible k-points. The sums over the Fermi surface are at 300 K, without spin–orbit coupling. The plasma frequency is Drude's, unscreened. All electrons are taken to have one mean free path λ, which isn't calculated. Correlations that make electrons heavier are left out."], "caution": "The crystal's structure or ground state is in some doubt; see the notes after the results.", "structure": {"cell": {"a": 3.158, "c": 6.157}, "sites": [["Ru", "2g", 0, 0, 0.266], ["Zr", "1c", 0.5, 0.5, 0], ["Al", "1d", 0.5, 0.5, 0.5]], "relaxed_in": "r²SCAN", "starting_structure": "a calculated one from the Open Quantum Materials Database"}, "values": {"plasma_frequency_eV": 5.11, "rms_fermi_velocity_1e5_m_per_s": 5.79, "resistivity_times_mean_free_path_1e-16_ohm_m2": 11.6, "lowest_plasma_frequency_eV": 5.03, "highest_plasma_frequency_eV": 5.15, "resistivity_times_mean_free_path_along_best_axis_1e-16_ohm_m2": 9.99, "resistivity_times_mean_free_path_along_worst_axis_1e-16_ohm_m2": 12.6}, "ground_state": {"method": "r²SCAN", "program": "dft", "energy_above_hull_meV_per_atom": 29, "magnetic_order": "none"}, "notes_on_the_results": {"notes": ["The plasma frequency is 5.15 eV in the ab plane and 5.03 along c, with a root mean square of 5.11. On their own k-mesh, these sums have 0.46 states per eV and atom at the Fermi level.", "The resistivity times λ is 12.6 × 10⁻¹⁶ Ω m² in the ab plane and 9.99 along c, with a harmonic mean of 11.6.", "The remaining notes are on the crystal's structure and ground state.", "Another structure of this formula, one from the Materials Project in space group Fm-3m, lies 26 meV per atom below the crystal."]}, "run_times": {"this_property": ["r²SCAN single point with band energies, 3 runs (4 atoms, 810 k-points): from 9 s (bands at 126 k-points) to 15 s (bands at 288 k-points) on 4 vCPUs (Intel Xeon), summing to 35 s.", "BoltzTraP2, band interpolation and Boltzmann transport, 2 runs (4 atoms, 5 bands): 10 s (126 irreducible k-points) and 11 s (288 irreducible k-points) on 4 vCPUs (AMD EPYC).", "Together these used 3.7 vCPU-minutes."]}}